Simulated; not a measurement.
{"formula": "Ti5NbRh2", "space_group": "I4/mmm", "property": "orbital make-up of the electronic states", "method": {"name": "r²SCAN, with Löwdin's projections of the states", "program": "our DFT code", "known_error": "In our tests on 61 crystals, our DFT code and VASP agreed within 0.05 eV on a centre and 1 point on a share nine times in ten, but another choice of orbitals often changes a share by 10 to 60% of itself, and typically moves a centre by 0.1 eV, or by 0.3 for an early metal's d and 0.7 for a metal's p."}, "notes": ["Our DFT code projects the states on free atoms' orbitals, made orthogonal by Löwdin's method, and our own script averages over energy, so counts and shares are approximate.", "A shell's centre is the mean energy of the middle 80% of its filled states, over all its element's atoms, and its marks are the means around their 10% and 90% points. Its count includes its share of the bonds, so a formally empty shell has one too.", "Energies are from the Fermi level, and states are counted down to −12 eV, or −17 for Ti 3d and Nb 4d. A shell may have gaps between its marks, so its centre is a mean and needn't be a level. Weight in a distant band can pull a mark far out, and the centre too.", "Densities of states are of both spins, and are converged to about 5%, except beside narrow peaks and in dips. Those at the Fermi level are averaged over about 0.1 eV, so beside a steep edge they take in its tail.", "The rest of the states lies in shells that aren't named, such as most elements' outer s, or in no orbital, as between the atoms. Most metals' empty p shells aren't projected on, so their neighbours' counts and shares take in part of that weight.", "The remaining notes are on the crystal's structure and ground state.", "r²SCAN can give a metal moments that are too large, or that the real one lacks, and can choose the wrong order."], "caution": "The crystal's structure or ground state is in some doubt; see the notes after the results.", "values": {"filled_shells": {"Ti 3d": {"electrons_per_atom": 2.9, "centre_eV": -1.6, "lower_mark_eV": -3.7, "upper_mark_eV": -0.3}, "Nb 4d": {"electrons_per_atom": 4.6, "centre_eV": -1.58, "lower_mark_eV": -3.7, "upper_mark_eV": -0.3}, "Rh 4d": {"electrons_per_atom": 8.3, "centre_eV": -3.16, "lower_mark_eV": -4.1, "upper_mark_eV": -1.8}}, "states_at_the_fermi_level_per_eV_per_atom": 0.76, "mean_states_per_eV_per_atom_in_ranges_from_the_fermi_level": {"−1.5 to 0 eV": 1.06, "−0.3 to 0 eV": 1.04, "0 to 0.3 eV": 0.67, "0 to 1.5 eV": 1.08}, "shares_at_the_fermi_level_percent": {"Ti 3d": 60, "Nb 4d": 16, "Rh 4d": 7, "the rest": 17}, "states_at_the_fermi_level_per_eV_per_atom_of_its_element": {"Ti 3d": 0.72, "Nb 4d": 0.98, "Rh 4d": 0.23}}, "structure": {"cell": {"a": 6.365, "c": 6.21}, "sites": [["Ti", "2a", 0, 0, 0], ["Ti", "8f", 0.25, 0.25, 0.25], ["Nb", "2b", 0, 0, 0.5], ["Rh", "4c", 0, 0.5, 0]], "relaxed_in": "r²SCAN", "starting_structure": "a calculated one from the Alexandria database"}, "ground_state": {"method": "r²SCAN", "program": "our DFT code", "energy_above_hull_meV_per_atom": 68, "magnetic_order": "antiferromagnetic"}, "notes_on_the_results": {"notes": ["Within 1.5 eV of the Fermi level the density of states, per eV and atom and averaged over about 0.1 eV, is highest (1.47) at +1.30 eV. Within 1.5 eV of the Fermi level it is lowest (0.64) at +0.15 eV.", "The remaining notes are on the crystal's structure and ground state.", "The crystal's relaxation began in space group I4mm with 8 atoms in the primitive cell, and ended within 0.03 Å of the higher symmetry of space group I4/mmm.", "In its magnetic order, a distortion strains the crystal by up to 0.5%, which is averaged out in the structure that is given."]}, "run_times": {"this_property": ["Our DFT code, r²SCAN single point with density of states (16 atoms, 196 k-points, 1,352-point k-mesh for the density of states, spin-polarised): 2.2 min on 16 vCPUs (AMD EPYC)."]}}